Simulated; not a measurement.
{"formula": "BaAg6Te4", "space_group": "Cm", "property": "refractive index and optical absorption", "method": {"name": "r²SCAN+rVV10 by independent particles, moved to HSE06's gap, without excitons, local fields, phonons or spin–orbit coupling", "program": "dft", "known_error": "In our tests on 54 crystals with direct gaps over 1.2 eV, it missed the refractive index measured below the gap by 3% on average, while Abbe numbers were about a quarter too high, and absorption near the edge was often only half the measured."}, "notes": ["The onsets share the error of HSE06's gap. In our tests on 80 compounds of Cu or Ag, HSE06 missed the measured gap by 0.35 eV on average, and was usually too narrow.", "The remaining notes are on the crystal's structure and ground state.", "r²SCAN+rVV10 puts Cu's and Ag's filled d levels too high, so such a compound's gap is typically 0.6 to 1.1 eV too narrow, and can close."], "caution": "Some of these results are doubtful; see the notes after them.", "values": {"refractive_index_at_long_wavelengths": 3.31, "electronic_permittivity": 10.9, "refractive_index_at_589_nm": 3.93, "refractive_index_at_589_nm_by_polarisation": {"along b": 3.67, "nearly perpendicular to the ab plane": 3.86, "at 7° from a": 4.23}, "birefringence_at_long_wavelengths": 0.142, "birefringence_at_589_nm": 0.559, "abbe_number": null, "onset_of_direct_absorption_at_1_per_μm_eV": 0.75, "onset_above_band_gap_eV": 0.11, "onset_of_direct_absorption_at_10_per_μm_eV": 2.04, "direct_absorption_at_589_nm_per_μm": 12, "efficiency_of_an_ideal_solar_cell_0.5_μm_thick_by_direct_absorption_percent": 18.8}, "structure": {"cell": {"a": 10.076, "b": 10.089, "c": 7.342, "beta": 127.37}, "sites": [["Ag", "2a", 0, 0, 0], ["Ag", "2a", 0.3083, 0, 0.6148], ["Ag", "4b", 0.0931, 0.25, 0.9002], ["Ag", "4b", 0.4282, 0.1433, 0.4034], ["Ba", "2a", 0.8618, 0, 0.3947], ["Te", "2a", 0.2475, 0, 0.9349], ["Te", "2a", 0.668, 0, 0.8151], ["Te", "4b", 0.1238, 0.2245, 0.317]], "relaxed_in": "r²SCAN+rVV10", "starting_structure": "a calculated one from the Alexandria database"}, "ground_state": {"method": "r²SCAN+rVV10", "program": "dft", "energy_above_hull_meV_per_atom": 79, "magnetic_order": "none"}, "notes_on_the_results": {"notes": ["Every transition is moved up by 0.37 eV, which makes the least direct gap 0.65 eV, as in HSE06. That is also its band gap.", "The transition across r²SCAN+rVV10's least direct gap, at Γ, is allowed: its Kane energy 2|p|²/m is 1.50 eV, as a mean over polarisations.", "Some polarisation reaches 1 per μm at 0.66 eV, and at 1.19 eV all of them do, a spread of 0.53 eV. The first polarisation lies along b and the last along a, 90° apart.", "Up to 8 eV, the mean ε₂, smoothed by 0.1 eV, has a peak of 13 at 3.1 eV.", "Light of 589 nm lies above the direct gap, so the index there is the real part of a complex one, which we haven't tested and which can change fast with the wavelength. The mean index rises by 0.1917 from 656 to 486 nm, for an Abbe number of 15.3, which doesn't count, since the crystal absorbs at or near those wavelengths.", "Sunlight (AM1.5G) offers 61.1 mA/cm² above the band gap of 0.65 eV, of which a film 500 nm thick on a mirror, with no reflection at its front, absorbs 55.1. With only the radiative loss of a perfect absorber with that gap, a film's efficiency would be 18.8%. That is as uncertain as the absorption near the edge.", "The shift exceeds the gap that it corrects, so the strength of the absorption near the edge is uncertain. If p, d or f levels of Te form a band edge, spin–orbit coupling mixes them, which can shrink the spread between polarisations.", "Spin–orbit coupling, which is left out, narrows the least direct gap by 0.12 eV, and may move the onsets by as much."]}, "run_times": {"this_property": ["HSE06 single point with band energies, 2 runs (11 atoms, 60 k-points): 48 s (bands at 5 k-points) and 49 s (bands at 2 k-points) on 16 vCPUs (AMD EPYC).", "HSE06 single point (11 atoms, 60 k-points): 34 s on 16 vCPUs (AMD EPYC).", "r²SCAN+rVV10 single point with independent-particle optics (11 atoms, 5×5×5 k-mesh, 153 bands, k·p interpolation between the k-points): 43 s on 16 vCPUs (AMD EPYC).", "r²SCAN+rVV10 single point with independent-particle optics (11 atoms, 5×5×5 k-mesh, 1 k-point for the optics, 20 empty bands): 30 s on 16 vCPUs (AMD EPYC).", "Together these used 54 vCPU-minutes."]}}